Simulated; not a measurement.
{"formula": "LaRh2Si2", "space_group": "I4/mmm", "property": "surface energy and work function", "of": {"face": "(0 0 1)", "terminations": ["Si, with 2 Rh at 1.24 Å beneath it as cut", "La, with Si at 1.36 Å beneath it as cut"]}, "method": {"name": "r²SCAN on a slab", "program": "dft", "known_error": "In our r²SCAN tests, work functions were 0.2 eV too low on average and up to 0.7 (37 faces of 16 crystals), and five elements' mean surface energies within 21% of measurement; compounds' are untested."}, "notes": ["The surface stress is rough: in our test on one face of a metal, it went from 0.8 to 1.9 N/m with the mesh and the thickness.", "The cut breaks 23.6 La–Rh (3.31 Å) and 23.6 La–Si (3.21 Å) bonds per nm², for the two new faces together.", "The slab's two sides differ, so its energy and stress are their means, and any pair of numbers is in the order of the terminations.", "The slab is bare and stoichiometric. A learned potential (PET-OMat) chose its cut and starting positions, from which r²SCAN relaxed it, with its middle held. A reconstruction may have been missed, and no other thickness was tried."], "structure": {"cell": {"a": 4.12, "c": 10.382}, "sites": [["La", "2a", 0, 0, 0], ["Rh", "4d", 0, 0.5, 0.25], ["Si", "4e", 0, 0, 0.3695]], "relaxed_in": "r²SCAN", "starting_structure": "a calculated one from the Materials Project", "slab": {"atoms": 15, "thickness_A": 15.6, "surface_cell": {"a": 4.12, "b": 4.12, "gamma": 90.0}}}, "values": {"mean_surface_energy_J_per_m2": 1.36, "work_function_eV": [4.69, 2.47], "mean_tensile_surface_stress_averaged_over_directions_N_per_m": 0.8, "outer_atoms_move_out_from_slab_middle_A": [{"Si": -0.16}, {"La": -0.2}]}, "ground_state": {"method": "r²SCAN", "program": "dft", "energy_above_hull_meV_per_atom": 0, "magnetic_order": "none"}, "notes_on_the_results": {"notes": ["Another cut of this face gives 1.43 J/m²."]}, "run_times": {"this_property": ["The learned potential PET-OMat, first guess at the structure, which DFT may not use (5 atoms): 12 s on 4 vCPUs (AMD EPYC).", "The learned potential PET-OMat, screening and relaxations of candidate slabs, 3 runs (at most 112 atoms): from 26 s (1 face) to 91 s (13 faces) on 16 vCPUs, summing to 2.5 min.", "r²SCAN relaxation in a fixed cell, 5 runs (cell with vacuum): from 15 s (15 atoms, 81 k-points, 5 steps) to 90 s (40 atoms, 35 k-points, 7 steps) on 16 vCPUs (AMD EPYC), summing to 3.7 min.", "r²SCAN single point, 4 runs: from 30 s (5 atoms, 2,548 k-points) to 48 s (5 atoms, 2,450 k-points) on 4 vCPUs (AMD EPYC), summing to 2.6 min.", "r²SCAN single point, 6 runs: from 28 s (10 atoms, 1,274 k-points) to 70 s (40 atoms, 70 k-points, cell with vacuum) on 16 vCPUs (AMD EPYC), summing to 4.2 min.", "Together these used 2.9 vCPU-hours.", "These runs were for 5 cuts of its faces together."]}}